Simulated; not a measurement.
{"formula": "Cs2CeO3", "space_group": "Cmc2_1", "property": "effective masses", "method": {"name": "r²SCAN without spin–orbit coupling or phonons, as the bare bands' conductivity masses, averaged over each edge's carriers at 300 K", "program": "The DFT code and BoltzTraP2 26.3.1"}, "notes": ["A carrier's mass is the harmonic mean over directions.", "The distance to the next band is the least at one k-point, among the states within 0.1 eV of the edge.", "A density-of-states mass gives the effective density of states at 300 K, and can lie under the conductivity mass where a band isn't parabolic.", "Values are capped at 50 mₑ. A heavier mass is only rough, and the interpolation's noise can make it far too light.", "Coordinates of k are in the reciprocal axes of the conventional cell.", "The remaining notes are on the crystal's structure and ground state.", "The gap in r²SCAN is typically 20 to 30% too narrow, by our tests."], "caution": "Some of these results are doubtful; see the notes after them.", "structure": {"cell": {"a": 11.564, "b": 7.685, "c": 6.499}, "sites": [["Cs", "8b", 0.1652, 0.1423, 0], ["Ce", "4a", 0, 0.408, 0.471], ["O", "4a", 0, 0.1473, 0.4188], ["O", "8b", 0.1205, 0.486, 0.7294]], "relaxed_in": "r²SCAN", "starting_structure": "a calculated one from the Materials Project"}, "values": {"electron_mass_mₑ": "over 50", "electron_masses_by_direction_mₑ": {"along c": 36, "along a": "over 50", "along b": "over 50"}, "electron_density_of_states_mass_mₑ": 43, "effective_density_of_conduction_states_at_300_K_per_cm3": 7.2e+21, "conduction_bottom_at": "zone-boundary point k = (1, 0, 0)", "distance_to_the_next_conduction_band_eV": 0.0, "hole_mass_mₑ": 6.1, "hole_masses_by_direction_mₑ": {"along c": 3.2, "along a": 10, "along b": 12}, "hole_density_of_states_mass_mₑ": 12, "effective_density_of_valence_states_at_300_K_per_cm3": 1.1e+21, "valence_top_at": "near k = (0, 0.25, 0.25)", "distance_to_the_next_valence_band_eV": 0.0}, "ground_state": {"method": "r²SCAN", "program": "dft", "energy_above_hull_meV_per_atom": 0, "magnetic_order": "none"}, "notes_on_the_results": {"notes": ["The conduction band comes within 0.02 eV of its bottom at a point near k = (0, 0.25, 0.25) too.", "Electrons, whose edge lies at the zone-boundary point k = (1, 0, 0): 36.1 mₑ along c, 140 along a and 240 along b, with a harmonic mean of 77. Their band comes within 0.02 eV of that edge at a point near k = (0, 0.25, 0.25), where the gap counts as direct. Their density-of-states mass, with all bands and valleys, is 43.3 mₑ. At the edge's own wavevector, the next band lies 0.02 eV higher. Among the states within 0.1 eV of the edge, that vertical distance falls to zero.", "HSE06 puts the conduction bottom at Γ, so the electrons' masses may differ from these.", "HSE06 puts the valence top near k = (0, 0.33, 0.25), so the holes' masses may differ from these.", "The conduction band may be cerium's 4f, which r²SCAN misplaces.", "The remaining notes are on the crystal's structure and ground state.", "Learned potentials relaxed some other structures of this formula and put them higher, and DFT didn't calculate them, so one may still be lower."], "on_the_method": {"known_error": "We have no test on bands as narrow as its electrons' and holes', whose masses depend strongly on the functional, and whose real carriers often hop as small polarons."}}, "run_times": {"this_property": ["r²SCAN single point with band energies, 2 runs (12 atoms, 36 k-points): 15 s (bands at 2 k-points) and 26 s (bands at 42 k-points) on 4 vCPUs (Intel Xeon).", "r²SCAN single point with band energies, 5 runs (12 atoms, 36 k-points): from 12 s (bands at 78 k-points) to 45 s (bands at 320 k-points) on 16 vCPUs (Intel Xeon), summing to 2.3 min.", "BoltzTraP2, band interpolation and Boltzmann transport (12 atoms, 17 bands, 575 irreducible k-points): 24 s on 4 vCPUs (AMD EPYC).", "Together these used 41 vCPU-minutes."]}}